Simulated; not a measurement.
{"step": "Ni(CO)3* → Ni(CO)2* + CO*", "face": "NiAl(100)", "about": "Part of a network of reactions for the thermal atomic layer deposition of NiAl on itself. The slab was cut from the crystal at rev-vdW-DF2's lattice (a = 2.881 Å), and is 8.6 Å thick, with its lowest 57% of atoms held and Al outermost. In rev-vdW-DF2 its surface energy is 26% above that of the lowest face that was tried, (110), at chemical potentials midway between those of the film's equilibria with its two neighbouring solids. In rev-vdW-DF2's tests of this slab with Cl, CO and an adatom, a finer k-mesh than the energies' moved an energy of adsorption by up to 0.02 eV (1.4%), a wider cell (where the site was the same) by 0.007 eV (0.4%), and more held layers by 0.03 eV (1.9%), where the percentages are of those energies' mean size.", "method": "Plane-wave PAW DFT in our DFT code. rev-vdW-DF2 made the structures and vibrations, from starts that learned potentials proposed, and r²SCAN+rVV10, optB88-vdW and RPBE are single points on those structures. optB88-vdW is close kin to rev-vdW-DF2, so their agreement shows little, and RPBE has no dispersion, so it binds large fragments too weakly. A star marks what is adsorbed. Each fragment is alone in its cell on a clean face, where a film that grows is crowded and rough. Energies are electronic, with no zero-point energy unless they say so. The slab is Al48Ni36, with its lowest 48 atoms held, in a cell of 1.00 nm² by 25 Å, with a dipole correction. Its k-mesh is 2×2 shifted for structures and 3×3 shifted for energies, which are extrapolated from a Gaussian smearing of 0.2 eV. Each energy had a search for lower electronic states. rev-vdW-DF2's also tested for a magnet, and the other methods have spin only where it found one. Wavenumbers are with the slab held still, so by the reduced mass the stretch of a bond to one of its atoms is too low, by up to about half where that atom is much the lighter. Reactants and products are each at their lowest found, and apart, from runs that aren't among those timed here. Atoms count as bonded within 1.22 times the sum of their covalent radii plus 0.1 Å, and hollows of different stacking aren't told apart.", "search": "The learned potential PET-MAD began 18 scans and 40 guesses with the bonds half made, and refined the lowest, which it also tried at 24 other places. Another learned potential climbed from 32 copies of the lowest tops. DFT tried 3 of the lowest paths, and a lower one may exist. Moves between sites and conformers are taken to be faster than the step. One calculator jumped between all these structures, which is the likely cause of any warning on its trajectory's energy.", "known_errors": ["Against 15 barriers of small molecules on Ru, Rh, Ir and NiAl, derived from measurements (three are those of functionals that match molecular beams, one of them RPBE), the mean absolute error was 0.41 eV (46% of the mean size) in rev-vdW-DF2, 0.50 (55%) in r²SCAN+rVV10, 0.35 (39%) in optB88-vdW and 0.16 (18%) in RPBE. On average rev-vdW-DF2 put the 7 from the gas 0.56 eV (77%) too low, the 5 splittings on the surface 0.29 eV (31%) too low and the 3 recombinations 0.28 eV (22%) too high. In rev-vdW-DF2, 29 differences between them of over 0.2 eV (0.87 on average) were 58% off, and 86% had the right sign. So rev-vdW-DF2 missed our pass mark (0.2 eV and 25%, with differences under 50% off and 85% right in sign). RPBE met it. Trends between faces are barely tested. No measured case had a halogen, a precursor or a large ligand, or was on Mo or a silicide.", "In all 26 whole reactions that were checked against tabulated enthalpies (of metal halides, carbonyls and RuO₄), all four methods put the way from the gaseous precursor to the film too far uphill, by a mean 1.6 to 1.9 eV a molecule (47% to 57% of the mean size). Their spread doesn't show this error, and how it's shared among the steps is unknown.", "A random 162 steps were searched again on PET-MAD alone, about three times as hard and from another seed. In rev-vdW-DF2 its top was over 0.1 eV lower (about 14% of a typical barrier) in 24, and that much higher in 11. Only 10 of the lower ones were converged saddles that lead to the products, and those were at most 0.5 eV lower.", "As a test of the program alone, VASP made r²SCAN+rVV10 single points on the same structures for 1099 steps of smaller fragments without spin. Its barriers differed from our DFT code's by a mean 0.004 eV (0.6% of their mean size), and by at most 0.03."], "outcome": "The top is a saddle that was converged on DFT's forces, with a negative curvature along its mode. DFT relaxations from its two sides gave the structures before and after it. Those could stop at 0.05 eV/Å, so either may be a shelf and no true minimum.", "top_above_the_reactants_eV": {"rev-vdW-DF2": 0.01, "r²SCAN+rVV10": -0.01, "optB88-vdW": 0.02, "RPBE": 0.0, "range": "0.03 eV, of values near zero (0.03 eV without RPBE)"}, "reaction_energy_eV": {"rev-vdW-DF2": -1.46, "r²SCAN+rVV10": -1.73, "optB88-vdW": -1.47, "RPBE": -1.16, "range": "0.57 eV, 39% of their mean size (0.27 eV without RPBE)", "signs": "agree"}, "rates": {"about": "By transition-state theory, at kT/h over the highest in free energy of the top and the two sides, with no tunnelling, diffusion or count of equivalent paths. Where two fragments meet, a constant is per site, and is to be multiplied by both coverages. The adsorbate's atoms vibrate harmonically on a rigid slab, with imaginary modes and those under 50 cm⁻¹ raised to that, which understates the entropy of what is loosely bound.", "°C": [200, 300, 400], "forward": {"rev-vdW-DF2_zero_point_change_to_the_top_eV": -0.01, "rev-vdW-DF2_prefactor_over_the_top_at_300_°C_per_s": "3.5e+12", "log10_rate_constant_per_s": {"rev-vdW-DF2": [12.5, 12.5, 12.5], "r²SCAN+rVV10": [12.7, 12.6, 12.6], "optB88-vdW": [12.4, 12.4, 12.5], "RPBE": [12.6, 12.6, 12.6], "range": [0.3, 0.2, 0.1], "range_without_RPBE": [0.3, 0.2, 0.1]}}, "backward": {"rev-vdW-DF2_zero_point_change_to_the_top_eV": -0.03, "rev-vdW-DF2_prefactor_over_the_top_at_300_°C_per_s": "7.6e+13", "log10_rate_constant_per_s": {"rev-vdW-DF2": [-1.6, 1.1, 3.1], "r²SCAN+rVV10": [-4.2, -1.0, 1.3], "optB88-vdW": [-1.7, 1.1, 3.0], "RPBE": [1.7, 3.9, 5.4], "range": [5.9, 4.9, 4.1], "range_without_RPBE": [2.6, 2.1, 1.8]}}}, "in_rev-vdW-DF2": {"apart": {"Ni(CO)3*": "Ni to 4 Al and 1 Ni; C to 1 Al (×2)", "Ni(CO)2*": "Ni to 4 Al and 1 Ni", "CO*": "C to 4 Al and 1 Ni; O to 2 Al"}, "along_the_path": {"before": {"eV_against_the_top_on_the_structures_mesh": -0.01, "parting_Ni1–C4_Å": 2.0, "bonded": "Ni to 4 Al and 1 Ni; C to 1 Al (×2)"}, "top": {"eV_against_the_top_on_the_structures_mesh": 0.0, "parting_Ni1–C4_Å": 2.12, "bonded": "Ni to 4 Al and 1 Ni; C to 1 Al (×2)"}, "after": {"eV_against_the_top_on_the_structures_mesh": -0.66, "parting_Ni1–C4_Å": 4.64, "bonded": "Ni to 4 Al and 1 Ni; C to 1 Al"}}, "at_the_top": {"bonds_to_the_slab_Å": {"Ni1–Al(s)": [2.48, 2.53, 2.54, 2.62], "Ni1–Ni(s)": [2.73], "C2–Al(s)": [2.21], "C4–Al(s)": [2.02]}, "own_bonds_Å": {"Ni1–C2": 1.86, "C2–O3": 1.17, "Ni1–C4": 2.12, "C4–O5": 1.17, "Ni1–C6": 1.77, "C6–O7": 1.15}, "bader_charge_e": -1.77, "bader_charges_e": {"Ni1": -0.39, "C2": 0.54, "O3": -1.07, "C4": 0.43, "O5": -1.07, "C6": 0.88, "O7": -1.1}, "work_function_eV": {"clean": 4.22, "with_it": 4.86}, "d_band_centre_of_the_bonded_atoms_when_clean_eV": -1.98, "largest_move_of_a_slab_atom_Å": 0.11, "wavenumbers_cm-1": "88i 37 51 65 75 111 117 127 162 212 266 328 337 362 396 418 447 500 1816 1859 1994", "structure_Å": "Ni1 0.00 0.00 1.47; C2 -0.26 1.69 2.20; O3 -0.30 2.35 3.17; C4 -1.95 -0.59 2.02; O5 -2.31 -0.80 3.12; C6 0.95 -0.87 2.67; O7 1.57 -1.41 3.49; Ni(s) -0.11 0.00 -1.26; Al(s) 1.97 0.38 0.01; Al(s) -2.13 -0.46 0.01; Al(s) 0.34 -2.04 0.00; Al(s) -0.46 2.03 0.02"}}, "run_times": ["a search for a fragment's poses with the learned potential PET-MAD (91 atoms): 1,639 s on 16 vCPUs (Intel Xeon).", "a search for a step's saddles with the learned potential PET-MAD (91 atoms): 2,474 s on 16 vCPUs (Intel Xeon).", "rev-vdW-DF2 search for a saddle and its ends in our DFT code, with the learned potential PET-MAD choosing the steps, 2 runs (91 atoms): 536 to 2,737 s each on 16 vCPUs (AMD EPYC, Intel Xeon).", "rev-vdW-DF2 relaxation of a slab in our DFT code (84 atoms): 53 s on 16 vCPUs (Intel Xeon).", "rev-vdW-DF2 single point on a slab in our DFT code, with a search for lower electronic states, 3 runs (84 to 91 atoms): 25 to 516 s each on 16 vCPUs (AMD EPYC, Intel Xeon).", "r²SCAN+rVV10 single point on a slab in our DFT code, with a search for lower electronic states, 2 runs (84 to 91 atoms): 214 to 244 s each on 16 vCPUs (Intel Xeon).", "optB88-vdW single point on a slab in our DFT code, with a search for lower electronic states, 2 runs (84 to 91 atoms): 37 to 122 s each on 16 vCPUs (AMD EPYC, Intel Xeon).", "RPBE single point on a slab in our DFT code, with a search for lower electronic states, 2 runs (84 to 91 atoms): 34 to 58 s each on 16 vCPUs (AMD EPYC, Intel Xeon).", "searches for saddles and their ends with a learned potential, and not DFT (91 atoms): 25 s on one shared H100.", "rev-vdW-DF2 force constants of an adsorbate by finite differences in our DFT code, 2 runs (91 atoms): 216 to 327 s each on 16 vCPUs (AMD EPYC)."]}